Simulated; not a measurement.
{"formula": "Ru2FeSi", "space_group": "P4/mmm", "property": "altermagnetism and spin splitting", "method": {"name": "r²SCAN", "program": "dft", "known_error": "Its classing of a given order agreed with a second analysis for all 137 antiferromagnets in our tests, so it is as sure as the calculated order and structure."}, "notes": ["The remaining notes are on the crystal's structure and ground state.", "r²SCAN puts the magnetic metals Cr, Fe and Co too low in energy beside many of their compounds, so one that has been made can seem unstable, most of all where that element is among its competing phases.", "r²SCAN can give a metal moments that are too large, or that the real one lacks, and can choose the wrong order."], "structure": {"cell": {"a": 4.139, "c": 2.943}, "sites": [["Ru", "2e", 0, 0.5, 0.5], ["Fe", "1a", 0, 0, 0], ["Si", "1c", 0.5, 0.5, 0]], "relaxed_in": "r²SCAN", "starting_structure": "a calculated one from the Open Quantum Materials Database"}, "values": {"is_altermagnet": false, "largest_spin_moment_within_a_sphere_μB": 3.14}, "measured": ["Measured on Ru2FeSi (Heusler, L21/B2, Fm-3m): ordered moment 3.7 μB (for Fe, 4.2 K)."], "ground_state": {"method": "r²SCAN", "program": "dft", "energy_above_hull_meV_per_atom": 36, "magnetic_order": "antiferromagnetic"}, "notes_on_the_results": {"notes": ["In the calculated order, spins are parallel out to 2.94 Å, and opposed in all of the Fe–Fe pairs at 4.14 Å and in all at 5.08 Å. The real crystal's pattern can be another.", "It isn't an altermagnet, since a translation takes one spin's atoms to the other's, which makes the two spins' bands the same at every k-point. None of the orders that were searched is one.", "The remaining notes are on the crystal's structure and ground state.", "The crystal lies 36 meV per atom above another structure of this formula, one from the Materials Project in space group Fm-3m."]}}